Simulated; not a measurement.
{"formula": "Fe(H2PO2)3", "space_group": "R-3", "property": "electronic permittivity and Born charges", "method": {"name": "HSE06 perturbation theory, with the ions held, on the structure from r²SCAN+rVV10, in its magnetic order", "program": "dft", "known_error": "In our tests of HSE06 on 15 magnetic insulators, beside four in which it gave no value or didn't finish, the electronic permittivity was typically 6% from the measured one, and no crystal's mean error was much over 10%, except in two compounds of Eu, whose values were 20 and 51% too high, but no tested crystal was molecular or hydrogen-bonded or was made of layers or chains."}, "notes": ["The indices and the reflectance, at normal incidence, hold well below the gap and above the vibrations, and the polarisability is by Clausius and Mossotti's relation. A single permittivity is a mean over directions, and the single index and the reflectance follow from the mean electronic permittivity. The principal indices are listed lowest first, and the birefringence is their spread.", "Tensors have x along a and y in the plane of a and b, and a Born tensor is that of the atom at its site's listed position, with a row for each direction of the field. An element's sites are numbered in the structure's order.", "The structure's stability wasn't tested in HSE06.", "The remaining notes are on the crystal's structure and ground state.", "Without a U, the gap in r²SCAN+rVV10 of a compound with moments on an open d shell can be several times too narrow.", "r²SCAN+rVV10 can choose the wrong magnetic order, or give one to a crystal that really has none."], "structure": {"cell": {"a": 10.761, "c": 9.707}, "sites": [["Fe", "3a", 0, 0, 0], ["Fe", "3b", 0, 0, 0.5], ["H", "18f", 0, 0.3409, 0.4187], ["H", "18f", 0.0698, 0.5049, 0.9046], ["P", "18f", 0.0129, 0.8057, 0.2461], ["O", "18f", 0.0432, 0.1702, 0.6182], ["O", "18f", 0.0538, 0.1739, 0.8839]], "relaxed_in": "r²SCAN+rVV10", "starting_structure": "a measured one from the Crystallography Open Database"}, "values": {"electronic_permittivity": 3.03, "refractive_index": 1.74, "principal_refractive_indices": [1.707, 1.707, 1.81], "birefringence": 0.103, "reflectance_below_the_gap": 0.073, "electronic_polarisability_Å3_per_formula_unit": 15.7, "electronic_permittivity_tensor": [[2.91, 0, 0], [0, 2.91, 0], [0, 0, 3.28]], "born_charges_e": [{"site": "Fe1", "mean": 3.83, "tensor": [[3.38, -0.54, 0], [0.54, 3.38, 0], [0, 0, 4.74]]}, {"site": "Fe2", "mean": 3.84, "tensor": [[3.37, -0.42, 0], [0.42, 3.37, 0], [0, 0, 4.78]]}, {"site": "H1", "mean": -0.16, "tensor": [[-0.09, -0.01, 0.01], [0.01, -0.16, -0.01], [0.02, 0, -0.23]]}, {"site": "H2", "mean": -0.23, "tensor": [[-0.18, -0.07, -0.01], [0.03, -0.28, 0.04], [-0.01, 0.05, -0.25]]}, {"site": "P", "mean": 2.66, "tensor": [[2.54, -0.07, -0.01], [-0.51, 1.81, 0.08], [0.11, 0.11, 3.63]]}, {"site": "O1", "mean": -1.78, "tensor": [[-1.41, 0.34, 0.64], [0.38, -1.51, -0.57], [0.68, -0.66, -2.42]]}, {"site": "O2", "mean": -1.76, "tensor": [[-1.41, 0.32, -0.58], [0.28, -1.56, 0.55], [-0.73, 0.65, -2.32]]}]}, "ground_state": {"method": "r²SCAN+rVV10", "program": "dft", "energy_above_hull_meV_per_atom": 107, "magnetic_order": "ferrimagnetic"}, "notes_on_the_results": {"notes": ["The remaining notes are on the crystal's structure and ground state.", "Its volume ends 8% smaller than in the measured structure from which it began. The calculation leaves out thermal and zero-point expansion.", "Its opposed Fe moments are equal, as in an antiferromagnet, and it counts as ferrimagnetic only because no symmetry relates their sites."]}, "run_times": {"this_property": ["HSE06 single point (32 atoms, 3×3×3 k-mesh, spin-polarised): 21 s on 16 vCPUs (AMD EPYC).", "HSE06 DFPT permittivity and Born charges with their ground state (32 atoms, 3×3×3 k-mesh, further k-points of its own for the field's response, spin-polarised): 5.1 min on 32 vCPUs (Intel Xeon).", "Together these used 2.8 vCPU-hours."]}}